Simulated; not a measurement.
{"formula": "Hf6GeAs3P2", "space_group": "C2/m", "property": "relaxed structure and formation energy", "method": {"name": "r²SCAN", "program": "dft", "known_error": "On compounds other than oxides and halides in our tests, it missed measured formation enthalpies by 0.06 eV per atom and volumes by 1.6% on average. Its competing phases and elements may have used any of our builds. Put on one zero, their energies agreed within 0.13 meV per atom in nine of ten, but about one magnetic run in fifty ended in another state."}, "notes": ["A learned potential took the relaxation's first steps, and DFT finished it. No distortion of lower symmetry was looked for, except any that an order of spins or orbitals brings, so the crystal may be unstable against one.", "The values with spin–orbit coupling rest on a further run, with no atom moved. All the others leave it out.", "The hull is built from a list of measured and predicted phases of these elements, in the same method. Most of those were relaxed by a learned potential and then loosely by DFT, which in a few left the potential's cell as it was.", "In our tests the cohesive energies of 22 transition metals missed by 0.4 eV per atom on average, and a compound carries its elements' errors in proportion.", "The states at the Fermi level are averaged over about 0.1 eV.", "A label such as Hf1 counts that element's sites, in the structure's order.", "The formation energy is relative to hcp Hf, diamond Ge, black As (not its usual form) and black P (measured enthalpies usually start from red P or else from white P, which lies higher).", "Our list of phases has no other structure of this formula, so none was compared."], "values": {"formation_energy_eV_per_atom": -1.131, "energy_above_hull_meV_per_atom": 80, "cohesive_energy_eV_per_atom": 5.92, "band_gap_eV": 0.0, "states_at_fermi_level_per_eV_per_atom": 0.35, "unenhanced_sommerfeld_coefficient_mJ_per_K2_per_mol_of_atoms": 0.83, "density_g_per_cm3": 10.37, "volume_Å3_per_atom": 19.09, "magnetic_order": "none", "formation_energy_with_spin_orbit_eV_per_atom": -1.127, "band_gap_with_spin_orbit_eV": 0.0, "states_at_fermi_level_with_spin_orbit_per_eV_per_atom": 0.35, "dimensions_of_bonding": 3, "is_polar": false, "nearest_neighbours_Å": {"Hf–P": 2.56, "Hf–Ge": 2.66, "Hf–As": 2.69}, "neighbours": {"Hf1": "2 P at 2.58 Å, 3 As (1 at 2.70 and 2 at 2.77 Å), 1 Ge at 2.70 Å and 7 Hf at 3.53 to 3.77 Å", "Hf2": "3 P (1 at 2.56 and 2 at 2.58 Å), 3 As (2 at 2.77 and 1 at 2.79 Å) and 9 Hf at 3.51 to 3.77 Å [HfP₃As₃ octahedron, angles 85 to 94°]", "Hf3": "1 P at 2.57 Å, 2 Ge at 2.66 Å, 3 As (2 at 2.69 and 1 at 2.74 Å) and 10 Hf at 3.66 to 3.92 Å", "Ge": "6 Hf (4 at 2.66 and 2 at 2.70 Å) [octahedron, angles 86 to 94°]", "As1": "6 Hf (4 at 2.69 and 2 at 2.79 Å)", "As2": "6 Hf (1 at 2.70, 1 at 2.74 and 4 at 2.77 Å)", "P": "6 Hf (1 at 2.56, 1 at 2.57 and 4 at 2.58 Å)"}, "shortest_distances_of_other_pairs_Å": {"Ge–Ge": 3.77}, "lowest_mixture_of_other_formulas": [{"formula": "Hf2AsP", "space_group": "P6_3/mmc", "share_of_atoms": 0.667, "formation_energy_eV_per_atom": -1.352, "structure_is_by_analogy": true}, {"formula": "Hf4GeAs3", "space_group": "P-3m1", "share_of_atoms": 0.222, "formation_energy_eV_per_atom": -1.048, "structure_is_by_analogy": true}, {"formula": "Hf5Ge4", "space_group": "Pnma", "share_of_atoms": 0.083, "formation_energy_eV_per_atom": -0.763, "structure_is_from": "the Materials Project"}, {"formula": "HfGe2", "space_group": "Cmcm", "share_of_atoms": 0.028, "formation_energy_eV_per_atom": -0.479, "structure_is_from": "the Materials Project"}], "energy_above_that_mixture_meV_per_atom": 80}, "structure": {"cell": {"a": 16.524, "b": 3.767, "c": 7.577, "beta": 103.75}, "sites": [["Hf", "4i", 0.1683, 0, 0.1014], ["Hf", "4i", 0.1735, 0, 0.5697], ["Hf", "4i", 0.4932, 0, 0.7492], ["Ge", "2a", 0, 0, 0], ["As", "2c", 0, 0, 0.5], ["As", "4i", 0.336, 0, 0.1679], ["P", "4i", 0.3331, 0, 0.6665]], "relaxed_in": "r²SCAN", "before_relaxation": {"source": "a calculated one from the Alexandria database", "space_group": "C2/m", "cell": {"a": 16.584, "b": 3.782, "c": 7.605, "beta": 103.88}, "sites": [["Hf", "4i", 0.1691, 0, 0.1047], ["Hf", "4i", 0.1732, 0, 0.5697], ["Hf", "4i", 0.4927, 0, 0.7481], ["Ge", "2a", 0, 0, 0], ["As", "2c", 0, 0, 0.5], ["As", "4i", 0.3366, 0, 0.1665], ["P", "4i", 0.3328, 0, 0.6653]]}}, "notes_on_the_results": {"notes": ["Through its 3 As and 2 P, Hf1 shares edges with 8 Hf, and corners with 9 Hf (Hf–P/As–Hf 91 to 178°). Through its 3 As and 3 P, Hf2 shares edges with 12 Hf, and corners with 6 Hf (Hf–P/As–Hf 175 to 180°). Through its 3 As and 1 P, Hf3 shares edges with 5 Hf, and corners with 10 Hf (Hf–P/As–Hf 89 to 180°). That count leaves out Ge.", "No lower state came from starting with parallel spins."]}, "run_times": {"relaxation_and_ground_state": ["The learned potential PET-MAD, first guess at the structure, which DFT may not use (12 atoms): 18 s on 4 vCPUs (AMD EPYC).", "r²SCAN single point, 2 runs (12 atoms): 29 s (160 k-points, light settings) and 35 s (36 k-points, spin-polarised) on 4 vCPUs (Intel Xeon).", "r²SCAN single point, 3 runs (12 atoms): from 13 s (160 k-points, spin-polarised, light settings) to 28 s (450 k-points) on 16 vCPUs (Intel Xeon), summing to 63 s.", "r²SCAN relaxation (12 atoms, 200 k-points, 5 steps): 21 s on 16 vCPUs (Intel Xeon).", "r²SCAN single point with band energies (12 atoms, 240 k-points, bands at 282 k-points): 32 s on 16 vCPUs (Intel Xeon).", "r²SCAN single point with density of states (12 atoms, 96 k-points, 768-point k-mesh for the density of states): 30 s on 16 vCPUs (Intel Xeon).", "r²SCAN+SOC single point with density of states (12 atoms, 96 k-points, 768-point k-mesh for the density of states): 42 s on 16 vCPUs (AMD EPYC).", "Together these used 56 vCPU-minutes."]}}